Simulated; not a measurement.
{"material": "bilayer AgIO₃", "family": "bilayers of layered halides, oxides and other crystals", "design": {"layer": "AgIO3"}, "joint": "bilayer AgIO₃", "method": "Two layers in vacuum, at 0 K, with their atoms and lattice relaxed in r²SCAN+rVV10 (PAW, 500 eV, and 700 eV for the lattice). They are also pressed up to 1.2 Å closer and relaxed again, and the lower minimum is kept. Stiffnesses are those between the layers' centres of mass, with each plane of atoms free to move as a whole, and that for shear is the mean of two directions. The parted layers keep the joint's lattice. Where a crystal has two unlike gaps that alternate, only one is calculated. Band gaps are found on a k-mesh, where any spin–orbit shift is r²SCAN's, and any shift to HSE06 is interpolated from a mesh that may be coarser. Energies and forces have no spin–orbit coupling or dipole correction. No other stacking, magnetic order or charge-density wave is sought.", "check_against_measurements": {"summary": "The gap was compared with those of 43 bulk crystals (Crystallography Open Database), 36 of them with halogens outermost. On the 40 that gave a value it was 0.02 Å too wide on average, and 0.11 Å off in a change between two of them, against 1.0 Å for predicting none. Only three had gaps under 2 Å, which came out about 0.16 Å too narrow, and without them the error is 0.09 Å against 0.46. All but one had at most 8 atoms in a layer's cell, as only half of the list does. The comparison leaves out hydroxides, which are unchecked, and five layers with pnictogens outermost that had been compared earlier, one of which was 1.1 Å wider than its bulk crystal. The stiffnesses were compared with 13 crystals' each, nearly all from a bulk crystal's elastic constants or vibrations, which needn't be a bilayer's. A change in the shear stiffness was off by a factor of 2.3, against 2.7 for predicting none, and one in the normal stiffness by a factor of 2.6, which is no better than predicting none. Without that same pnictogen the factors are 1.5 and 1.9. The work of separation is unchecked.", "properties": {"gap between the layers": {"bar": "met", "least_change_taken_as_resolved": "0.35 Å"}}, "failed": {"normal stiffness": "an error in a change of 0.96 in the logarithm, against a bar of 0.25 and 0.88 for predicting no change"}}, "start": "The layers began as they lie in a measured crystal, of space group 29 (the Crystallography Open Database's entry 1509389; Masse and Guitel, Journal of Solid State Chemistry, 1980). Their gap began at 1.94 Å. Once relaxed, they were pressed 0.8 Å closer and relaxed again, which led to the same energy, within 0.002 J/m².", "spins": "The calculation has no spin polarisation, since parallel spins didn't lower the energy of one layer, as it began, by over 5 meV a cell.", "k_mesh": [10, 8], "values": {"normal_stiffness_GPa_per_nm": 133.5, "breathing_mode_per_cm": 38.8, "breathing_mode_share_of_rigid_motion": 0.91, "shear_stiffness_GPa_per_nm": 45.8, "shear_modes_per_cm": [18.3, 24.0], "gap_between_outermost_nuclei_angstrom": 2.491, "nearest_atoms": "I–O", "nearest_distance_angstrom": 2.82, "work_of_separation_J_per_m2": 0.708, "rigid_pull_angstrom_and_J_per_m2": [[-0.3595, 0.1948], [-0.1795, 0.0394], [0.0005, 0.0], [0.1805, 0.0266], [0.3605, 0.087], [0.5405, 0.1615], [0.7205, 0.2384], [0.9005, 0.3111], [1.0805, 0.3766]], "one_layer_as_it_lies_in_the_joint": {"method": "HSE06 plus r²SCAN's spin–orbit shift", "band_gap_eV": 3.88}, "bilayer": {"method": "HSE06 plus r²SCAN's spin–orbit shift", "band_gap_eV": 3.96}}, "structure_before_relaxing": {"lattice_angstrom": [[5.786, 0.0, 0.0], [0.0, 7.265, 0.0], [0.0, 0.0, 29.16]], "symbols": ["Ag", "O", "O", "Ag", "I", "O", "O", "Ag", "O", "I", "I", "Ag", "O", "O", "I", "O", "O", "O", "O", "O", "Ag", "I", "O", "O", "Ag", "O", "O", "Ag", "O", "O", "O", "I", "Ag", "O", "I", "O", "I", "O", "O", "O"], "positions_angstrom": [[0.0, 6.483, 11.488], [1.857, 6.829, 12.936], [0.978, 0.923, 9.943], [2.893, 6.483, 10.087], [3.49, 4.583, 13.237], [4.577, 5.986, 13.608], [0.839, 4.613, 10.134], [5.747, 2.691, 11.449], [3.871, 0.923, 11.632], [3.016, 0.983, 13.218], [0.123, 0.983, 8.357], [2.854, 2.691, 10.126], [3.732, 4.613, 11.441], [1.684, 5.986, 7.967], [0.597, 4.583, 8.338], [4.75, 6.829, 8.639], [4.577, 3.211, 13.597], [1.904, 2.39, 12.781], [4.797, 2.39, 8.794], [1.684, 3.211, 7.978], [2.893, 0.782, 17.672], [0.597, 2.682, 15.923], [4.75, 0.436, 16.224], [1.684, 1.279, 15.552], [2.854, 4.574, 17.711], [3.871, 6.342, 19.217], [0.978, 6.342, 17.528], [0.0, 0.782, 19.073], [3.732, 2.652, 19.026], [1.684, 4.054, 15.563], [0.839, 2.652, 17.719], [0.123, 6.282, 15.942], [5.747, 4.574, 19.034], [4.797, 4.875, 16.379], [3.016, 6.282, 20.803], [4.577, 1.279, 21.193], [3.49, 2.682, 20.822], [1.857, 0.436, 20.521], [4.577, 4.054, 21.182], [1.904, 4.875, 20.366]], "layer": [0, 0, 0, 0, 0, 0, 0, 0, 0, 0, 0, 0, 0, 0, 0, 0, 0, 0, 0, 0, 1, 1, 1, 1, 1, 1, 1, 1, 1, 1, 1, 1, 1, 1, 1, 1, 1, 1, 1, 1]}, "structure": {"lattice_angstrom": [[5.3599, 0.0, 0.0], [0.0, 7.3203, 0.0], [0.0, 0.0, 27.0]], "symbols": ["Ag", "O", "O", "Ag", "I", "O", "O", "Ag", "O", "I", "I", "Ag", "O", "O", "I", "O", "O", "O", "O", "O", "Ag", "I", "O", "O", "Ag", "O", "O", "Ag", "O", "O", "O", "I", "Ag", "O", "I", "O", "I", "O", "O", "O"], "positions_angstrom": [[0.373, 6.651, 10.306], [1.758, 7.022, 12.175], [0.839, 1.142, 8.88], [3.042, 6.6, 9.053], [3.158, 4.777, 12.254], [4.445, 6.079, 12.17], [-0.113, 4.803, 8.884], [5.686, 2.985, 10.305], [3.47, 1.114, 10.512], [2.914, 1.117, 12.254], [0.252, 1.139, 7.15], [3.016, 2.938, 9.053], [2.614, 4.775, 10.509], [1.671, 6.157, 7.19], [0.458, 4.8, 7.149], [4.401, 7.102, 7.2], [4.315, 3.362, 12.182], [1.628, 2.419, 12.162], [4.4, 2.496, 7.201], [1.669, 3.442, 7.189], [3.053, 0.669, 16.694], [0.478, 2.543, 14.745], [4.437, 0.298, 14.825], [1.765, 1.241, 14.829], [3.006, 4.335, 16.695], [3.519, 6.178, 18.12], [0.79, 6.206, 16.488], [0.362, 0.721, 17.946], [2.567, 2.518, 18.116], [1.635, 3.958, 14.817], [-0.066, 2.546, 16.49], [0.234, 6.203, 14.746], [5.696, 4.382, 17.946], [4.308, 4.902, 14.838], [2.932, 6.181, 19.85], [4.351, 1.164, 19.81], [3.138, 2.521, 19.85], [1.721, 0.218, 19.799], [4.349, 3.879, 19.811], [1.72, 4.824, 19.798]], "layer": [0, 0, 0, 0, 0, 0, 0, 0, 0, 0, 0, 0, 0, 0, 0, 0, 0, 0, 0, 0, 1, 1, 1, 1, 1, 1, 1, 1, 1, 1, 1, 1, 1, 1, 1, 1, 1, 1, 1, 1]}, "run_times": ["r²SCAN+rVV10 single points, 2 runs (20 atoms): 29 to 143 s each on 16 vCPUs (AMD EPYC, Intel Xeon).", "r²SCAN+rVV10 relaxation of the lattice in the DFT code, 3 runs (40 atoms): 1,488 to 3,850 s each on 16 vCPUs (AMD EPYC).", "r²SCAN+rVV10 relaxation, 3 runs (20 to 40 atoms): 246 to 763 s each on 16 vCPUs (AMD EPYC).", "r²SCAN+rVV10 single points, 22 runs (40 atoms): 416 to 1,448 s each on 16 vCPUs (AMD EPYC, Intel Xeon).", "r²SCAN+rVV10 band edges, 4 runs (20 to 40 atoms): 51 to 79 s each on 16 vCPUs (AMD EPYC, Intel Xeon).", "r²SCAN spin–orbit band edges, 2 runs (20 to 40 atoms): 105 to 1,049 s each on 60 vCPUs (AMD EPYC, Intel Xeon).", "HSE06 band edges, 2 runs (20 to 40 atoms): 278 to 551 s each on 16 vCPUs (AMD EPYC, Intel Xeon)."]}